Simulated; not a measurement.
{"formula": "TlFeF6", "space_group": "P-31c", "property": "band gap", "method": {"name": "HSE06, without phonons or spin–orbit coupling, but for the values that name the coupling", "program": "dft", "known_error": "In our tests on 44 magnetic insulators of 3d metals, HSE06 missed the measured gap, mostly an edge of absorption, by 0.7 eV on average, and was usually too wide."}, "notes": ["Whether the gap is direct is judged in the zone of the magnetic cell, which is twice as large as the crystal's primitive cell and folds its bands.", "Excitations within a partly filled d shell can absorb light far below this gap.", "That is with the moments along c, and is only an estimate, since a magnet's band edges may be other states in the two methods.", "The remaining notes are on the crystal's structure and ground state.", "r²SCAN+U can choose the wrong magnetic order, or give one to a crystal that really has none."], "structure": {"cell": {"a": 5.115, "c": 9.698}, "sites": [["Tl", "2b", 0, 0, 0], ["Fe", "2c", "1/3", "2/3", 0.25], ["F", "12i", 0.0304, 0.3564, 0.1326]], "relaxed_in": "r²SCAN+U (U = 2.5 eV on Fe)", "starting_structure": "a calculated one from the Alexandria database"}, "values": {"band_gap_eV": 4.5, "gap_type": "direct", "least_direct_gap_eV": 4.5, "band_gap_with_spin_orbit_eV": 4.5, "sizes_of_the_largest_moments_within_atomic_spheres_μB": {"Fe": 4.13}}, "ground_state": {"method": "r²SCAN+U", "program": "dft", "energy_above_hull_meV_per_atom": 29, "band_gap_eV": 3.25, "band_gap_with_spin_orbit_eV": 3.25, "magnetic_order": "antiferromagnetic"}, "notes_on_the_results": {"notes": ["Spin–orbit coupling doesn't change the gap in r²SCAN+U on this structure, and so is taken not to change HSE06's."]}, "run_times": {"this_property": ["HSE06 single point with band energies (32 atoms, 18 k-points, bands at 6 k-points, spin-polarised): 1.7 min on 16 vCPUs (Intel Xeon)."]}}